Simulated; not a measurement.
{"formula": "Rb2Na2PuSe4", "space_group": "C2/m", "property": "band gap", "method": {"name": "HSE06, without phonons or spin–orbit coupling", "program": "dft", "known_error": "We have no test on such magnets, and in our tests on four magnetic dioxides of actinides HSE06 missed the measured gap by 0.3 eV on average."}, "notes": ["Whether the gap is direct is judged in the zone of the magnetic cell, which is twice as large as the crystal's primitive cell and folds its bands.", "Spin–orbit coupling, which is left out, splits a partly filled f shell, and may change this gap markedly.", "The remaining notes are on the crystal's structure and ground state.", "A partly filled 5f shell has several states in r²SCAN, and a calculation can end in one that is up to 0.1 eV per atom above the lowest, with another gap and another ranking of the magnetic orders.", "r²SCAN puts the filled 5f levels of plutonium too high and the empty ones too low, so the real gap may be much wider than r²SCAN's.", "r²SCAN+rVV10 can choose the wrong magnetic order, or give one to a crystal that really has none."], "caution": "The crystal's structure or ground state is in some doubt; see the notes after the results.", "values": {"band_gap_eV": 1.44, "gap_type": "direct", "least_direct_gap_eV": 1.44, "band_gap_with_spin_orbit_eV": null}, "structure": {"cell": {"a": 16.263, "b": 4.414, "c": 8.059, "beta": 111.28}, "sites": [["Rb", "4i", 0.1359, 0, 0.5585], ["Na", "4i", 0.3203, 0, 0.0253], ["Pu", "2a", 0, 0, 0], ["Se", "4i", 0.1872, 0, 0.1829], ["Se", "4i", 0.4956, 0, 0.2324]], "relaxed_in": "r²SCAN+rVV10", "starting_structure": "a calculated one from the Alexandria database"}, "ground_state": {"method": "r²SCAN+rVV10", "program": "dft", "energy_above_hull_meV_per_atom": 53, "band_gap_eV": 0.75, "band_gap_with_spin_orbit_eV": 0.64, "magnetic_order": "antiferromagnetic"}, "notes_on_the_results": {"notes": ["HSE06 with spin–orbit coupling isn't set up here for magnets. The change that the coupling makes in r²SCAN+rVV10 would leave a gap of 1.32 eV, but what it does to this partly filled shell there needn't hold in HSE06.", "The remaining notes are on the crystal's structure and ground state.", "The ground state's moments on plutonium are the spins alone, without the orbital moments that spin–orbit coupling brings. The real moments on plutonium, and their order, may be quite different, or they may vanish."]}, "run_times": {"this_property": ["HSE06 single point with band energies, 2 runs (18 atoms, 3×3×3 k-mesh, bands at 7 k-points, spin-polarised): 12 to 68 min each on 32 vCPUs.", "PBEsol+U single point, 2 runs (18 atoms, 8 k-points, spin-polarised): 10 s to 1.8 min each on 4 vCPUs (AMD EPYC).", "PBEsol+U search for the lowest filling of the orbitals (18 atoms, 8 k-points, spin-polarised, light settings): 87 s on 4 vCPUs (AMD EPYC).", "Together these used 43 vCPU-hours."]}}